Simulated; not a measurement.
{"formula": "Nb2IrSi2", "space_group": "P4/mbm", "property": "optical response and colour of a metal", "method": {"name": "r²SCAN", "program": "dft", "known_error": "In our tests on 21 metals, its reflectance near 633 nm missed the measured one by 4 percentage points in the median, but by 19 to 28 in copper, TiN and AuAl₂, and in an earlier test by 38 in VN."}, "notes": ["The spectrum is that of independent particles, without local fields or spin–orbit coupling. The free electrons' damping isn't calculated, but taken as 0.1 eV. The transitions between bands are smeared by 0.1 eV, and their lifetimes, which would smooth peaks and dips, are left out.", "A reflectance is a flat surface's at normal incidence, and the colour is that of its mirror reflection in daylight. They and ε are means over polarisations. The film is free-standing and has that mean ε, and the sunlight is AM1.5G. The sphere is far smaller than the wavelength, and a value for a range is a mean over photon energy.", "The lowest plasmon is taken as the first energy at which ε₁ rises through zero with an ε₂ under 2, or under 5 if that zero is sharp. The strongest peak of energy loss can lie far higher. Over 8 eV ε₁ often grazes zero, so the plasmon can be many eV wide, and another zero could have counted. Its energy hasn't been tested against measurement."], "values": {"unscreened_plasma_energy_of_free_electrons_eV": 2.85, "least_unscreened_plasma_energy_over_polarisations_eV": 2.66, "polarisation_of_plasmon_and_onset": "along c", "lowest_plasmon_eV": 21.19, "interband_onset_eV": null, "reflectance_percent": {"450 nm": 50, "550 nm": 50, "633 nm": 49, "650 nm": 49}, "permittivity_at_633_nm": {"ε1": 13, "ε2": 21}, "interband_ε2": {"0.5 eV": 44, "0.75 eV": 37, "1 eV": 30, "1.25 eV": 14, "1.5 eV": 17, "2 eV": 21, "3 eV": 19, "5 eV": 10}, "colour_CIELAB": {"L*": 76, "a*": 1, "b*": 0, "C*": 1}, "sunlight_absorbed_by_an_opaque_piece_percent": 49, "daylight_through_a_10_nm_film_percent": 20, "width_of_hyperbolic_range_eV": 0.0, "absorption_of_a_small_sphere_in_water_um2_per_um3": {"400 to 700 nm": 9.4, "700 to 1350 nm": 5.0}, "mean_interband_ε2_from_800_to_2500_nm": 27}, "structure": {"cell": {"a": 6.108, "c": 4.048}, "sites": [["Nb", "4g", 0.1653, 0.6653, 0], ["Ir", "2b", 0, 0, 0.5], ["Si", "4h", 0.3648, 0.8648, 0.5]], "relaxed_in": "r²SCAN", "starting_structure": "a calculated one from the Alexandria database"}, "ground_state": {"method": "r²SCAN", "program": "dft", "energy_above_hull_meV_per_atom": 96, "magnetic_order": "none"}, "notes_on_the_results": {"notes": ["The free electrons' plasma energy is 2.85 eV (2.7 across c and 3.2 along c). The plasmon is given for light polarised along c, where the crystal conducts best. That polarisation's ε₁ first rises through zero at 0.66 eV, but with an ε₂ of 41 that is too damped to count as a plasmon. The lowest zero that is sharp, or has little loss, is the plasmon at 21.19 eV.", "Up to 8 eV, the mean ε₂ of the transitions between bands has a local peak of 24 at 2.1 eV. For light polarised along c, the ε₂ of the transitions between bands is already over 1 at 0.3 eV, the lowest energy that is looked at, so no onset is given. A clear window, in which it stays under 1 just above the plasmon, is looked for only where the plasmon lies under 5 eV.", "At 633 nm, depending on the polarisation, it reflects 51% across c and 45% along c, a contrast of 7 points by the unrounded values.", "Between 0.5 and 5 eV, a small sphere of it in water absorbs with its most prominent peak at 1.25 eV, where its cross-section for each volume is 7.7 μm² per μm³ and ε is −2.3 + 9.1i for the polarisation that absorbs most. By 5 eV that cross-section has risen further, to 41. The sphere's plasmon needs ε₁ near −3.5 and a small ε₂.", "From 3.46 eV to 4.80 eV, ε₁ is negative for one polarisation and positive for another, and that is the widest of several such stretches. But to count as hyperbolic it has to be larger in size than ε₂ in both, and no such range is 0.05 eV wide. Within that stretch it comes nearest at 4.08 eV, where ε is −2.3 + 13i across c and 4.5 + 14i along c."]}, "run_times": {"this_property": ["r²SCAN single point with independent-particle optics (10 atoms, 384 k-points, 96-point k-mesh for the optics, 129 bands, k·p interpolation between the k-points): 87 s on 4 vCPUs (Intel Xeon)."]}}